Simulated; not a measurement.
{"formula": "Y2Fe2CP2", "space_group": "C2/m", "property": "Bader charges", "method": {"name": "r²SCAN, with Bader's analysis of the density", "program": "our DFT code", "known_error": "In our tests on over 100 crystals, our DFT code's and VASP's mean charges of an element differed by 0.01 e in the median, and by about 0.3 e at most, in perchlorates, where our DFT code's match a calculation with all the electrons."}, "notes": ["A Bader charge is not an oxidation state: in a salt it's usually smaller, and in an alloy it also counts how the atoms share the space.", "Our own script averages the atoms' charges, and gives any maximum of the density on a bond between two like atoms of a non-metal or metalloid to those atoms.", "Electrons between the atoms, as in an electride, count as an atom's unless the density has a maximum there.", "The remaining notes are on the crystal's structure and ground state.", "r²SCAN puts the magnetic metals Cr, Fe and Co too low in energy beside many of their compounds, so one that has been made can seem unstable, most of all where that element is among its competing phases.", "r²SCAN can give a metal moments that are too large, or that the real one lacks, and can choose the wrong order."], "caution": "The crystal's structure or ground state is in some doubt; see the notes after the results.", "structure": {"cell": {"a": 10.636, "b": 3.751, "c": 6.591, "beta": 125.21}, "sites": [["Y", "4i", 0.4407, 0, 0.697], ["Fe", "4i", 0.1935, 0, 0.0812], ["C", "2a", 0, 0, 0], ["P", "4i", 0.1797, 0, 0.722]], "relaxed_in": "r²SCAN", "starting_structure": "a calculated one, made by putting other elements into a structure from the Materials Project or the Crystallography Open Database and relaxing it with the learned potential PET-OMat"}, "values": {"mean_charges_e": {"Y": 1.75, "Fe": 0.35, "C": -1.57, "P": -1.32}, "mean_basin_volumes_Å3": {"Y": 14.5, "Fe": 11.4, "C": 13.4, "P": 21.2}}, "ground_state": {"method": "r²SCAN", "program": "our DFT code", "energy_above_hull_meV_per_atom": 176, "magnetic_order": "antiferromagnetic"}, "notes_on_the_results": {"notes": ["The remaining notes are on the crystal's structure and ground state.", "In its magnetic order, a distortion shifts atoms by up to 0.01 Å, which is averaged out in the structure that is given."]}, "run_times": {"this_property": ["Our DFT code, r²SCAN single point with Bader charges (14 atoms, 480 k-points, spin-polarised): 2.3 min on 16 vCPUs (AMD EPYC)."]}}